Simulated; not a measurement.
{"formula": "BP", "space_group": "F-43m", "property": "a dopant's or impurity's charge states, levels and formation energy", "of": {"defect": "Nb on B's site"}, "series": ["Guests on B's site in BP (F-43m)", "Nb on B's site in different crystals"], "results": {"r²SCAN": {"method": {"name": "r²SCAN supercell at one k-point, searched from several starting structures in PBEsol, corrected for its size, and set against HSE06's band edges, with the energies of the states that are stable or nearly so from a larger supercell of 128 atoms at four k-points", "program": "VASP 6.6.1 for the supercells and the alignment of the band edges, and our DFT code for the host's permittivities, gap in HSE06 and competing phases, with our own scripts for the search, the relaxations and the size correction", "known_error": "As it's run here, against 33 measured levels of 4d and 5d metals on a site (21 in Si or Ge), this method was 0.18 eV off on average, or 14% of the gap (35% at worst), and mostly too high, where guessing mid-gap is 26% off. Any that it didn't find in the gap (5) count as at its edge. That passed our mark. The tests of the method as it's run here weren't blind: the calculation, and our rules for which values count, were refined after results on those cases had been seen, though nothing was fitted to them. Formation energies were checked only for 8 interstitial 3d metals in Si, and were 0.43 eV (16%) from measured ones on average, and mostly too low.", "formation_energies": "They are VASP's, all lowered by 0.01 eV, which is our DFT code's difference from it on single points at a charge of 0, each with its own elements. That is because VASP's PAW files here are lighter."}, "values": {"host_band_gap_in_HSE06_eV": 1.96, "stable_charges": [2, 1, 0], "transition_levels": [{"charges": "+2/+1", "above_valence_band_eV": 0.53, "below_conduction_band_eV": 1.44}, {"charges": "+1/0", "above_valence_band_eV": 0.66, "below_conduction_band_eV": 1.3}], "formation_energy_with_fermi_level_at_valence_band_top_eV": {"+2": 5.35, "+1": 5.87, "0": 6.53, "-1": 8.7, "-2": 11.18}, "formation_energy_with_fermi_level_in_mid_gap_eV": 6.53, "growth_for_these_energies": {"favours_the_defect": "most", "chemical_potentials_from_elements_at_0_K_eV": {"Nb": -1.6, "B": -0.35}, "in_equilibrium_with": ["solid NbP from the Materials Project"]}, "unpaired_electrons": {"+2": 0, "+1": 1, "0": 2}, "capture_of_a_carrier": {"check_of_the_relaxation_energy": {"method": "r²SCAN in VASP, on its own structures, corrected for each cell's size", "in_the_first_supercell_at_one_k_point_eV": 0.44, "in_128_atoms_with_four_k_points_eV": 0.61}, "doubt": "In r²SCAN a larger supercell with four k-points makes the relaxation energy 39% higher. Neither cell's value is known to be right. This capture's own is the first cell's, so it and the distance, Huang–Rhys factor, barrier and emission that go with it can't be trusted. The zero-phonon line doesn't depend on it.", "charge_before": 1, "captures": "electron", "zero_phonon_line_eV": 1.3, "relaxation_energy_eV": 0.44, "huang_rhys_factor": null, "classical_barrier_to_nonradiative_capture_eV": null, "emission_peak_if_radiative_eV": null, "emission_width_at_300_K_eV": null}}, "bader_charges": {"method": "Bader's partition of r²SCAN's density in our DFT code, on VASP's structures and spins, in units of e. They are usually much smaller than formal charges.", "by_the_cell's_charge": {"+2": {"guest": 1.4, "atom_that_it_replaces": 0.68, "nearest_neighbours": [{"element": "B", "count": 3, "mean_charge": 0.41, "in_the_perfect_crystal": 0.68}, {"element": "P", "count": 4, "mean_charge": -0.79, "in_the_perfect_crystal": -0.68}]}, "+1": {"guest": 1.28, "atom_that_it_replaces": 0.68, "nearest_neighbours": [{"element": "B", "count": 3, "mean_charge": 0.41, "in_the_perfect_crystal": 0.68}, {"element": "P", "count": 4, "mean_charge": -0.79, "in_the_perfect_crystal": -0.68}]}, "0": {"guest": 1.09, "atom_that_it_replaces": 0.68, "nearest_neighbours": [{"element": "P", "count": 4, "mean_charge": -0.88, "in_the_perfect_crystal": -0.68}]}}}, "second_code": {"method": "Our DFT code repeated the stable states in r²SCAN as single points on VASP's structures and spins, with its own PAW files and its own energies of the elements. It then searched each for a lower electronic state, with the spin free and the atoms held. The structures, the band edges, any change in a larger supercell and any hydrogen-like estimate are taken from the first calculation, so those aren't checked.", "levels_above_valence_band": {"(+2/+1)": {"VASP_eV": 0.53, "dft_eV": 0.53, "difference_as_percent_of_the_gap": 0.2}, "(+1/0)": {"VASP_eV": 0.66, "dft_eV": 0.66, "difference_as_percent_of_the_gap": 0.0}}, "formation_energy_from_the_elements_in_mid_gap": {"VASP_eV": 5.29, "dft_eV": 5.28, "difference_as_percent": -0.2}, "search_by_charge": {"+2": "It found no state more than 0.05 eV lower.", "+1": "It found no state more than 0.05 eV lower.", "0": "It found no state more than 0.05 eV lower."}}, "g0w0": {"method": "Our DFT code ran G₀W₀ from r²SCAN, without spin–orbit coupling, on the host's own cell, with a k-mesh of 5×5×5, and on the defect's closed shells, with the supercell's 54 sites and one k-point. A closed shell's quasiparticle gives the level with the atoms held, and our own code corrects that for the cell's size, taking its charge as a point. VASP's energy of the relaxation that follows is added where an electron leaves, and subtracted where one arrives. A level that takes several electrons at once is the mean of its steps. These levels weren't converged in the cell's size or checked against measurements, and a d or f level can depend strongly on the functional from which G₀W₀ starts.", "host's_gap_eV": 2.15, "levels": {"(+2/+1)": {"r²SCAN's_level_as_percent_of_HSE06's_gap": 27, "G₀W₀'s_level_above_its_valence_band_eV": 0.54, "steps": [{"from_charge": 2, "to_charge": 1, "G₀W₀'s_level_with_the_atoms_held_eV": 0.86, "r²SCAN's_relaxation_energy_eV": 0.1, "change_in_a_larger_supercell_eV": -0.22}]}}}}, "HSE06": {"method": {"name": "HSE06 supercell at one k-point, with the atoms relaxed from where r²SCAN left them after a search in PBEsol, and corrected for its size, with r²SCAN's changes of energy in a larger supercell of 128 atoms at four k-points", "program": "Our DFT code, after the semilocal runs in VASP 6.6.1, with our own scripts for the search, the relaxations and the size correction", "known_error": "As it's run here, against 33 measured levels of 4d and 5d metals on a site (21 in Si or Ge), this method was 0.12 eV off on average, or 10% of the gap (32% at worst), and mostly too high, where guessing mid-gap is 26% off. Any that it didn't find in the gap (6) count as at its edge. That passed our mark. The tests of the method as it's run here weren't blind: the calculation, and our rules for which values count, were refined after results on those cases had been seen, though nothing was fitted to them."}, "values": {"host_band_gap_eV": 1.96, "stable_charges": [2, 1, 0], "transition_levels": [{"charges": "+2/+1", "above_valence_band_eV": 0.41, "below_conduction_band_eV": 1.55}, {"charges": "+1/0", "above_valence_band_eV": 0.61, "below_conduction_band_eV": 1.35}], "capture_of_a_carrier": {"check_of_the_relaxation_energy": {"method": "r²SCAN in VASP, on its own structures, corrected for each cell's size", "in_the_first_supercell_at_one_k_point_eV": 0.44, "in_128_atoms_with_four_k_points_eV": 0.61}, "doubt": "In r²SCAN a larger supercell with four k-points makes the relaxation energy 39% higher. Neither cell's value is known to be right. This capture's own is the first cell's, so it and the distance, Huang–Rhys factor, barrier and emission that go with it can't be trusted. The zero-phonon line doesn't depend on it.", "charge_before": 1, "captures": "electron", "zero_phonon_line_eV": 1.35, "relaxation_energy_eV": 0.42, "huang_rhys_factor": null, "classical_barrier_to_nonradiative_capture_eV": null, "emission_peak_if_radiative_eV": null, "emission_width_at_300_K_eV": null}}}, "DD-RSH-CAM": {"method": {"name": "DD-RSH-CAM supercell at one k-point, with the atoms relaxed from where r²SCAN left them after a search in PBEsol, and corrected for its size, with r²SCAN's changes of energy in a larger supercell of 128 atoms at four k-points", "program": "Our DFT code, after the semilocal runs in VASP 6.6.1, with our own scripts for the search, the relaxations and the size correction", "known_error": "As it's run here, against 31 measured levels of 4d and 5d metals on a site (21 in Si or Ge), this method was 0.17 eV off on average, or 13% of the gap (32% at worst), and mostly too high, where guessing mid-gap is 25% off. Any that it didn't find in the gap (6) count as at its edge. That passed our mark. It gave no value for 2 more. The tests of the method as it's run here weren't blind: the calculation, and our rules for which values count, were refined after results on those cases had been seen, though nothing was fitted to them."}, "values": {"host_band_gap_eV": 1.95, "stable_charges": [2, 1, 0], "transition_levels": [{"charges": "+2/+1", "above_valence_band_eV": 0.44, "below_conduction_band_eV": 1.51}, {"charges": "+1/0", "above_valence_band_eV": 0.62, "below_conduction_band_eV": 1.33}], "capture_of_a_carrier": {"check_of_the_relaxation_energy": {"method": "r²SCAN in VASP, on its own structures, corrected for each cell's size", "in_the_first_supercell_at_one_k_point_eV": 0.44, "in_128_atoms_with_four_k_points_eV": 0.61}, "doubt": "In r²SCAN a larger supercell with four k-points makes the relaxation energy 39% higher. Neither cell's value is known to be right. This capture's own is the first cell's, so it and the distance, Huang–Rhys factor, barrier and emission that go with it can't be trusted. The zero-phonon line doesn't depend on it.", "charge_before": 1, "captures": "electron", "zero_phonon_line_eV": 1.33, "relaxation_energy_eV": 0.4, "huang_rhys_factor": null, "classical_barrier_to_nonradiative_capture_eV": null, "emission_peak_if_radiative_eV": null, "emission_width_at_300_K_eV": null}}}}, "formation_energy_from_the_elements_in_mid_gap": {"about": "The guest comes from its element at 0 K, and any atom that it replaces returns to its own, so no compound limits their chemical potentials. The Fermi level is in the middle of HSE06's gap, and each method has its own lowest charge there. The elements have r²SCAN's structures and magnetic orders in each method, but for weak moments and moves worth under 0.05 eV, and any change that r²SCAN found in a larger supercell is added in each. Unless it's noted otherwise, the r²SCAN and rev-vdW-DF2 values are VASP's, shifted by our DFT code's difference from it on single points in r²SCAN. The HSE06 value comes from the same code and supercells as its levels, with no dispersion forces. The rev-vdW-DF2 value comes from single points in VASP on r²SCAN's structures and spins, at each charge within 0.5 eV of the lowest in r²SCAN. HSE06's and rev-vdW-DF2's formation energies haven't been checked against measurements. HSE06's value rests on elemental Nb, and a hybrid is poorly suited to a metal with partly filled d bands.", "r²SCAN": {"program": "VASP, shifted towards our DFT code", "charge": 0, "energy_eV": 5.28}, "HSE06": {"program": "our DFT code", "charge": 0, "energy_eV": 5.21, "by_charge_with_fermi_level_at_valence_band_top_eV": {"+2": 4.18, "+1": 4.6, "0": 5.21}}, "rev-vdW-DF2": {"program": "VASP, shifted towards our DFT code", "charge": 0, "energy_eV": 5.51}, "agreement": {"on_the_sign": "they agree", "spread_eV": 0.3, "spread_as_percent_of_the_mean_size": 6}}, "explaining_quantities": {"about": "These are for the first supercell, and the charges that came out stable, except those whose energy is only an estimate. Each functional relaxes from the last one's structure, and stops once it's predicted to gain under 8 meV more (16 in r²SCAN, after its first step), so distances may be a few hundredths of an Å off its own minimum, or still the last one's. One k-point can split bonds that should be equal, by as much as 6% for a soft centre in a narrow gap, and so a splitting of that size doesn't show a real distortion. A guest's move off its site may be false too. Orbitals are Kohn–Sham ones at the supercell's one k-point, which misses the band edges, and count from that functional's own valence-band top with no correction for the cell's charge, so they aren't transition levels. The nearest atoms needn't all be bonded.", "host_band_edges_on_r²SCAN's_structure_with_the_mean_potentials_aligned": {"r²SCAN": {"valence_band_top_eV": 0.0, "conduction_band_bottom_eV": 1.44}, "HSE06": {"valence_band_top_eV": -0.38, "conduction_band_bottom_eV": 1.58}}, "host_static_permittivity_in_r²SCAN_principal_values": [8.8, 8.8, 8.8], "r²SCAN": {"moments_and_shares": "within VASP's atomic spheres", "nearest_atoms_of_the_replaced_atom_Å": {"P": [1.96, 1.96, 1.97, 1.97]}, "by_charge": {"+2": {"nearest_atoms_Å": {"P": [2.25, 2.26, 2.27, 2.67], "B": [2.58, 2.59, 2.64]}, "guest_off_its_site_Å": 0.85, "largest_move_of_a_host_atom_Å": 0.43, "the_cell's_moment_μB": 0, "highest_filled_orbital": {"eV": -0.4, "percent_on_the_guest": 10}, "lowest_empty_orbital": {"eV": 1.11, "percent_on_the_guest": 69}}, "+1": {"nearest_atoms_Å": {"P": [2.25, 2.25, 2.27, 2.73], "B": [2.53, 2.55, 2.55]}, "guest_off_its_site_Å": 0.97, "largest_move_of_a_host_atom_Å": 0.4, "the_cell's_moment_μB": 1, "moment_on_the_guest_μB": 0.53, "highest_filled_orbital": {"eV": 0.86, "percent_on_the_guest": 66}, "lowest_empty_orbital": {"eV": 1.34, "percent_on_the_guest": 66}}, "0": {"nearest_atoms_Å": {"P": [2.25, 2.25, 2.29, 2.3]}, "guest_off_its_site_Å": 0.19, "largest_move_of_a_host_atom_Å": 0.4, "the_cell's_moment_μB": 2, "moment_on_the_guest_μB": 1.17, "highest_filled_orbital": {"eV": 0.64, "percent_on_the_guest": 73}, "lowest_empty_orbital": {"eV": 1.81, "percent_on_the_guest": 61}}}}, "HSE06": {"moments_and_shares": "Hirshfeld's and Voronoi's, in our DFT code", "nearest_atoms_of_the_replaced_atom_Å": {"P": [1.96, 1.96, 1.97, 1.97]}, "by_charge": {"+2": {"nearest_atoms_Å": {"P": [2.24, 2.25, 2.28, 2.68], "B": [2.57, 2.57, 2.63]}, "guest_off_its_site_Å": 0.87, "largest_move_of_a_host_atom_Å": 0.42, "the_cell's_moment_μB": 0, "highest_filled_orbital": {"eV": -0.47, "percent_on_the_guest": 7}, "lowest_empty_orbital": {"eV": 1.72, "percent_on_the_guest": 46}}, "+1": {"nearest_atoms_Å": {"P": [2.24, 2.25, 2.26, 2.73], "B": [2.52, 2.54, 2.54]}, "guest_off_its_site_Å": 0.98, "largest_move_of_a_host_atom_Å": 0.39, "the_cell's_moment_μB": 1, "moment_on_the_guest_μB": 0.57, "highest_filled_orbital": {"eV": 0.76, "percent_on_the_guest": 45}, "lowest_empty_orbital": {"eV": 1.97, "percent_on_the_guest": 41}}, "0": {"nearest_atoms_Å": {"P": [2.26, 2.26, 2.31, 2.31]}, "guest_off_its_site_Å": 0.19, "largest_move_of_a_host_atom_Å": 0.4, "the_cell's_moment_μB": 2, "moment_on_the_guest_μB": 1.28, "highest_filled_orbital": {"eV": 0.57, "percent_on_the_guest": 55}, "lowest_empty_orbital": {"eV": 2.46, "percent_on_the_guest": 21}}}}, "DD-RSH-CAM": {"moments_and_shares": "Hirshfeld's and Voronoi's, in our DFT code", "nearest_atoms_of_the_replaced_atom_Å": {"P": [1.96, 1.96, 1.97, 1.97]}, "by_charge": {"+2": {"nearest_atoms_Å": {"P": [2.24, 2.25, 2.27, 2.67], "B": [2.57, 2.57, 2.63]}, "guest_off_its_site_Å": 0.87, "largest_move_of_a_host_atom_Å": 0.42, "the_cell's_moment_μB": 0, "highest_filled_orbital": {"eV": -0.47, "percent_on_the_guest": 6}, "lowest_empty_orbital": {"eV": 1.79, "percent_on_the_guest": 44}}, "+1": {"nearest_atoms_Å": {"P": [2.24, 2.25, 2.26, 2.72], "B": [2.52, 2.54, 2.54]}, "guest_off_its_site_Å": 0.98, "largest_move_of_a_host_atom_Å": 0.39, "the_cell's_moment_μB": 1, "moment_on_the_guest_μB": 0.56, "highest_filled_orbital": {"eV": 0.73, "percent_on_the_guest": 44}, "lowest_empty_orbital": {"eV": 2.01, "percent_on_the_guest": 40}}, "0": {"nearest_atoms_Å": {"P": [2.26, 2.25, 2.31, 2.31]}, "guest_off_its_site_Å": 0.19, "largest_move_of_a_host_atom_Å": 0.4, "the_cell's_moment_μB": 2, "moment_on_the_guest_μB": 1.28, "highest_filled_orbital": {"eV": 0.52, "percent_on_the_guest": 54}, "lowest_empty_orbital": {"eV": 2.47, "percent_on_the_guest": 18}}}}}, "structure": {"host": {"relaxed_in": "r²SCAN", "relaxed_by": "our DFT code", "cell": {"a": 4.536}, "sites": [["B", "4a", 0, 0, 0], ["P", "4c", 0.25, 0.25, 0.25]], "starting_structure": "a measured one from the Crystallography Open Database"}, "defect_in_r²SCAN": {"supercell_vectors_Å": [[-6.804, 0.0, 6.804], [0.0, 6.804, 6.804], [-6.804, 6.804, 0.0]], "the_16_nearest_atoms_from_the_guest_by_charge_Å": {"+2": [["P", 1.94, 0.84, 0.79], ["P", -0.85, -1.95, 0.78], ["P", -0.82, 0.8, -1.96], ["B", 0.48, 1.82, 1.77], ["B", -1.83, -0.49, 1.77], ["B", -1.83, 1.82, -0.55], ["P", 1.51, -1.52, -1.59], ["P", -0.65, 0.64, 2.89], ["P", -0.66, 2.94, 0.59], ["P", -2.95, 0.65, 0.59], ["B", 2.81, -0.52, 1.81], ["B", 0.5, -2.82, 1.8], ["B", 2.8, 1.85, -0.58], ["B", -1.86, -2.81, -0.58], ["B", 0.49, 1.83, -2.85], ["B", -1.85, -0.51, -2.85]], "+1": [["P", -0.69, -2.0, 0.77], ["P", 2.0, 0.72, 0.74], ["P", -0.71, 0.76, -2.02], ["B", -1.72, -0.58, 1.76], ["B", -1.73, 1.77, -0.63], ["B", 0.6, 1.75, 1.75], ["P", 1.59, -1.56, -1.59], ["P", -2.83, 0.57, 0.54], ["P", -0.54, 2.87, 0.54], ["P", -0.54, 0.57, 2.87], ["B", -1.73, -2.87, -0.58], ["B", -1.73, -0.57, -2.89], ["B", 2.9, 1.77, -0.58], ["B", 0.61, 1.76, -2.9], ["B", 0.62, -2.9, 1.78], ["B", 2.92, -0.58, 1.78]], "0": [["P", -1.36, -1.36, 1.16], ["P", 1.37, 1.36, 1.16], ["P", -1.25, 1.25, -1.47], ["P", 1.26, -1.24, -1.46], ["B", -2.31, 0.02, 2.12], ["B", 0.02, -2.31, 2.12], ["B", 2.32, -0.01, 2.12], ["B", -0.01, 2.32, 2.12], ["B", -2.29, 2.3, -0.21], ["B", 2.3, -2.29, -0.21], ["B", -2.3, -2.3, -0.22], ["B", 2.3, 2.3, -0.22], ["B", 0.01, -2.28, -2.48], ["B", -2.28, 0.0, -2.48], ["B", 0.0, 2.29, -2.48], ["B", 2.29, 0.0, -2.48]]}}}, "notes": {"on all the methods": ["Charges from +2 to −4 were calculated, in a supercell of 54 atoms whose images lie 9.6 Å apart. There, at one mean-value k-point, away from Γ, VASP relaxed 92 defect structures with PBEsol, and then, with r²SCAN, the best at each charge that the defect held. A relaxation stops, often at its first step in the second functional, once it is predicted to gain under 4 meV more in the first or 8 meV in the second (16 after its first step), and that gain is counted. One that runs out of steps may have up to 50 meV left. The size correction (after Kumagai and Oba) uses a static permittivity of 8.8. Of the structures in PBEsol, 48 began from random distortions, at charges of +2, +1, 0 and −1, and three of these came to no usable end. Where PBEsol left other forms near the best there, the lowest few were relaxed in r²SCAN too. Last, seven in PBEsol began from the best structure of a nearby charge. That stage, with its finds carried to nearby charges, lowered the first supercell's own state by 0.17 eV at −1.", "Only the nearest neighbours are listed, so longer bonds may be left out.", "Every value leaves out spin–orbit coupling, which in r²SCAN hardly changes the host's gap.", "The host was relaxed with its symmetry kept. On a coarser k-mesh that both codes took, VASP's gap with the supercell's PAW files differs from our DFT code's in HSE06 by −0.009 eV (−0.5%), and in DD-RSH-CAM by +0.012 eV (+0.6%).", "DD-RSH-CAM's share of exact exchange comes from the electronic permittivity in r²SCAN, and wasn't made self-consistent. Fitted to the screening in the random-phase approximation on r²SCAN's bands, its inverse range is 1.42 Å⁻¹.", "The search can still miss a lower structure. In 91 settled defects of a random sample, twelve further random starting structures at each charge that they held lowered the least energy at some Fermi level by over 0.1 eV in 11, in r²SCAN's first supercell. The median of those falls was 0.4 eV (17% of the gap), and the largest 1.9 eV. Counting unstable charges too, 27 of 424 states fell by over 0.1 eV. This record's values include no such further random structures.", "At a charge of −1, the stage with random starts replaced the search's earlier state, for a gain of under 0.5 eV. That earlier state didn't go on to any larger supercell or hybrid, where it could be the lower. ", "To scale any error here, 0.1 eV is 5.1% of this crystal's gap in HSE06. The tests and other runs of ours that the methods' notes cite mostly used earlier builds of the programs."], "on r²SCAN": ["Aligned by the mean electrostatic potential, HSE06's valence-band top lies 0.38 eV below r²SCAN's, and its conduction-band bottom 0.14 eV above r²SCAN's, whose gap is 1.44 eV with the supercell's settings. Unless it is said below, a deep level stays put while those edges move, so its depth changes by that edge's shift.", "With r²SCAN, VASP also relaxed the states that are stable or nearly so in a larger supercell, of 128 atoms whose images lie 12.8 Å apart, and corrected them likewise. That changed their energies by +0.30 eV at +2, +0.09 eV at +1, −0.32 eV at 0 and −0.25 eV at −1. In that cell they and the perfect crystal were last relaxed with four k-points in place of one, which by itself changed their energies by up to 0.14 eV. The results include those changes, while the structures and the relaxation that follows a capture are the first cell's. Any other charge takes the change of the nearest one that was repeated. Counting from the valence-band top, the first cell alone gave (+2/+1) at 0.74 eV; (+1/0) at 1.06 eV. A still larger cell might move (+2/+1), (+1/0) and the formation energy by up to as much again, either way.", "No negative state was found to be stable in the gap (though the crossing (0/−1) lies only 0.21 eV inside the conduction band).", "At a charge of +2, it has 4 P at 2.25 to 2.67 Å and 3 B at 2.58 to 2.64 Å, where B had 4 P at 1.96 Å, and lies 0.8 Å off the site. At a charge of +1, with one unpaired electron and 75% of the atoms' spin on one Nb, it has 4 P at 2.25 to 2.73 Å and 3 B at 2.54 Å, where B had 4 P at 1.96 Å, and lies 1.0 Å off the site. At a charge of 0, with two unpaired electrons and 76% of the atoms' spin on one Nb, it has 4 P at 2.25 to 2.30 Å, where B had 4 P at 1.96 Å.", "At a charge of +1 the defect can capture an electron from the conduction-band bottom, which frees 1.30 eV. The atoms then move, by 8.5 amu^½ Å in mass-weighted distance, and give 0.44 eV to phonons. By the forces that set off that motion, the phonons' mean energy is 25 meV. Any error in HSE06's gap passes into these energies. This isn't the light of a transition within Nb's own d or f shells, which wasn't calculated. In our tests of an earlier version of this method in GaN, emission peaks were 0.15 to 0.9 eV too low, or 4 to 26% of its gap. In r²SCAN a larger supercell with four k-points makes the relaxation energy 39% higher. Neither cell's value is known to be right. This capture's own is the first cell's, so it and the distance, Huang–Rhys factor, barrier and emission that go with it can't be trusted. The zero-phonon line doesn't depend on it.", "Where Nb has a partly filled d or f shell, its levels are less sure, since r²SCAN misplaces such a shell.", "With the Fermi level at the valence-band top, the formation energy is 14.32 eV at a charge of −3 and 18.09 eV at −4. By these runs those charges are never stable, and in a larger cell the defect may not keep them.", "The supercell's shape and volume were held, and the strain around this Nb reaches its images, so the formation energies may be too high or too low.", "The charge +1 is stable by only 0.07 eV, which is within this method's error, so it may not be stable at all.", "The chemical potentials rest on energies at 0 K in r²SCAN, by our DFT code, of the elements, the host and any competing phases, each relaxed within its symmetry and searched for lower magnetic states in small cells. Those phases were picked from lists of known and predicted crystals by earlier calculations and learned potentials' estimates, so one may have been missed. Unmeasured cells that seem to be only the host with a little of the guest weren't counted.", "The formation energy depends only on the difference between the two chemical potentials, and other pairs may give the same."], "on HSE06": ["Our DFT code then relaxed the perfect cell and eight of the defect's structures in HSE06, on the same lattice. The perfect cell's atoms hardly moved. The valence-band top is the perfect cell's highest level, moved by HSE06's step from its k-point to the true top, and the gap of 2.0 eV is HSE06's by our DFT code.", "At each structure's end our DFT code searched for a lower electronic state, with the net spin free. The atoms were held in that search, so it can miss a state that is lower only once they have moved. For the states that count it found none more than 0.03 eV lower.", "With r²SCAN, VASP also relaxed the states that are stable or nearly so in a larger supercell, of 128 atoms whose images lie 12.8 Å apart, and corrected them likewise. That changed their energies by +0.30 eV at +2, +0.09 eV at +1, −0.32 eV at 0 and −0.25 eV at −1. In that cell they and the perfect crystal were last relaxed with four k-points in place of one, which by itself changed their energies by up to 0.14 eV. HSE06 wasn't run in that cell, and its energies at those charges are given the same changes. A still larger cell might move a level by up to as much again, either way. Any other charge takes the change of the nearest one that was repeated.", "As the Fermi level rises through the gap, the defect's charge goes from +2 to +1, then 0. (+2/+1) lies 0.41 eV above the valence-band top and 1.55 eV below the conduction-band bottom. (+1/0) lies 0.61 eV above the valence-band top and 1.35 eV below the conduction-band bottom. No negative state was found to be stable in the gap (though the crossing (0/−1) lies only 0.03 eV inside the conduction band).", "Counting from the valence-band top, the study from r²SCAN's energies, in the same gap, has (+2/+1) at 0.52 eV; (+1/0) at 0.66 eV.", "At a charge of +2, it has 4 P at 2.24 to 2.68 Å and 3 B at 2.57 to 2.63 Å, where B had 4 P at 1.96 Å, and lies 0.9 Å off the site. At a charge of +1, with one unpaired electron and 57% of the atoms' spin on one Nb, it has 4 P at 2.24 to 2.73 Å and 3 B at 2.52 to 2.54 Å, where B had 4 P at 1.96 Å, and lies 1.0 Å off the site. At a charge of 0, with two unpaired electrons and 64% of the atoms' spin on one Nb, it has 4 P at 2.26 to 2.31 Å, where B had 4 P at 1.96 Å.", "The defect's own relaxation in HSE06 gained 0.00 eV at +2, 0.00 eV at +1, 0.01 eV at 0, 0.01 eV at −1, 0.01 eV at −2, 0.01 eV at −3 and 0.01 eV at −4.", "At a charge of +1 the defect can capture an electron from the conduction-band bottom, which frees 1.35 eV. The atoms then move, by 8.7 amu^½ Å in mass-weighted distance, and give 0.42 eV to phonons. By the forces that set off that motion, the phonons' mean energy is 26 meV. Any error in HSE06's gap passes into these energies. This isn't the light of a transition within Nb's own d or f shells, which wasn't calculated. This hybrid's light, as it's calculated here, wasn't checked against measurement. In r²SCAN a larger supercell with four k-points makes the relaxation energy 39% higher. Neither cell's value is known to be right. This capture's own is the first cell's, so it and the distance, Huang–Rhys factor, barrier and emission that go with it can't be trusted. The zero-phonon line doesn't depend on it.", "Where Nb has a partly filled d or f shell, its levels are less sure, since its starting structures and spins come from semilocal functionals, and a hybrid too can misplace such a shell.", "The charge +1 is stable by only 0.10 eV, which is within this method's error, so it may not be stable at all."], "on DD-RSH-CAM": ["Our DFT code then relaxed the perfect cell and eight of the defect's structures in DD-RSH-CAM, on the same lattice. The perfect cell's atoms hardly moved. The valence-band top is the perfect cell's highest level, moved by DD-RSH-CAM's step from its k-point to the true top, and the gap of 2.0 eV is DD-RSH-CAM's by our DFT code. DD-RSH-CAM's share of exact exchange falls from 100% at short range to 11% at long range, which is the inverse of the crystal's electronic permittivity, and is half way between at 0.3 Å.", "At each structure's end our DFT code searched for a lower electronic state, with the net spin free. The atoms were held in that search, so it can miss a state that is lower only once they have moved. For the states that count it found none more than 0.03 eV lower.", "With r²SCAN, VASP also relaxed the states that are stable or nearly so in a larger supercell, of 128 atoms whose images lie 12.8 Å apart, and corrected them likewise. That changed their energies by +0.30 eV at +2, +0.09 eV at +1, −0.32 eV at 0 and −0.25 eV at −1. In that cell they and the perfect crystal were last relaxed with four k-points in place of one, which by itself changed their energies by up to 0.14 eV. DD-RSH-CAM wasn't run in that cell, and its energies at those charges are given the same changes. A still larger cell might move a level by up to as much again, either way. Any other charge takes the change of the nearest one that was repeated.", "As the Fermi level rises through the gap, the defect's charge goes from +2 to +1, then 0. (+2/+1) lies 0.44 eV above the valence-band top and 1.51 eV below the conduction-band bottom. (+1/0) lies 0.62 eV above the valence-band top and 1.33 eV below the conduction-band bottom. No negative state was found to be stable in the gap (though −1 misses by under 0.01 eV).", "Counting from the valence-band top, the study from r²SCAN's energies, in HSE06's gap of 2.0 eV, has (+2/+1) at 0.52 eV; (+1/0) at 0.66 eV. That puts (+2/+1) 1.44 eV and (+1/0) 1.30 eV below HSE06's conduction-band bottom.", "At a charge of +2, it has 4 P at 2.24 to 2.67 Å and 3 B at 2.57 to 2.63 Å, where B had 4 P at 1.96 Å, and lies 0.9 Å off the site. At a charge of +1, with one unpaired electron and 56% of the atoms' spin on one Nb, it has 4 P at 2.24 to 2.72 Å and 3 B at 2.52 to 2.54 Å, where B had 4 P at 1.96 Å, and lies 1.0 Å off the site. At a charge of 0, with two unpaired electrons and 64% of the atoms' spin on one Nb, it has 4 P at 2.25 to 2.31 Å, where B had 4 P at 1.96 Å.", "The defect's own relaxation in DD-RSH-CAM gained 0.01 eV at +2, 0.00 eV at +1, 0.01 eV at 0, 0.01 eV at −1, 0.01 eV at −2, 0.01 eV at −3 and 0.01 eV at −4.", "At a charge of +1 the defect can capture an electron from the conduction-band bottom, which frees 1.33 eV. The atoms then move, by 8.7 amu^½ Å in mass-weighted distance, and give 0.40 eV to phonons. By the forces that set off that motion, the phonons' mean energy is 26 meV. Any error in DD-RSH-CAM's gap passes into these energies. This isn't the light of a transition within Nb's own d or f shells, which wasn't calculated. This hybrid's light, as it's calculated here, wasn't checked against measurement. In r²SCAN a larger supercell with four k-points makes the relaxation energy 39% higher. Neither cell's value is known to be right. This capture's own is the first cell's, so it and the distance, Huang–Rhys factor, barrier and emission that go with it can't be trusted. The zero-phonon line doesn't depend on it.", "Where Nb has a partly filled d or f shell, its levels are less sure, since its starting structures and spins come from semilocal functionals, and a hybrid too can misplace such a shell.", "The charge +1 is stable by only 0.09 eV, which is within this method's error, so it may not be stable at all."]}, "run_times": ["HSE06 single point, with a search for lower states, in our DFT code, 2 runs (54 atoms): 39 to 112 s each on 8 vCPUs (AMD EPYC, Intel Xeon).", "HSE06 relaxation, with a search for lower states, in our DFT code, 10 runs (54 atoms): 28 to 300 s each on 8 vCPUs (AMD EPYC, Intel Xeon).", "HSE06 band edges of the host in our DFT code (2 atoms): 4 s on 16 vCPUs (AMD EPYC).", "DD-RSH-CAM single point, with a search for lower states, in our DFT code, 2 runs (54 atoms): 41 to 78 s each on 8 vCPUs (AMD EPYC).", "DD-RSH-CAM relaxation, with a search for lower states, in our DFT code, 10 runs (54 atoms): 19 to 323 s each on 8 vCPUs (AMD EPYC, Intel Xeon).", "DD-RSH-CAM band edges of the host in our DFT code (2 atoms): 5 s on 16 vCPUs (AMD EPYC).", "HSE06 single point of a reference in our DFT code, 2 runs (1 to 12 atoms): 18 to 20 s each on 8 vCPUs (AMD EPYC).", "r²SCAN single point, with a search for lower states, in our DFT code, 4 runs (54 atoms): 22 to 48 s each on 8 vCPUs (AMD EPYC, Intel Xeon).", "r²SCAN single point of a reference in our DFT code, 2 runs (1 to 12 atoms): 4 to 5 s each on 8 vCPUs (AMD EPYC).", "G₀W₀ of the host in our DFT code (2 atoms): 6 s on 16 vCPUs (AMD EPYC).", "G₀W₀ of a doped supercell in our DFT code (54 atoms): 37 s on 16 vCPUs (AMD EPYC)."]}